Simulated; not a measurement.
{"formula": "GdSbO2Br2", "space_group": "P4mm", "property": "relaxed structure and formation energy", "method": {"name": "r²SCAN+rVV10", "program": "dft", "known_error": "On layered crystals in our tests, it missed measured formation enthalpies by 0.08 eV per atom and volumes by 1.9% on average. Its competing phases and elements may have used any of our builds. Put on one zero, their energies agreed within 0.13 meV per atom in nine of ten, but about one magnetic run in fifty ended in another state."}, "notes": ["A learned potential took the relaxation's first steps, and DFT finished it. No distortion of lower symmetry was looked for, except any that an order of spins or orbitals brings, so the crystal may be unstable against one.", "The values with spin–orbit coupling rest on a further run, with no atom moved and the spins started along c. All the others leave it out.", "The hull is built from a list of measured and predicted phases of these elements, in the same method. Most of those were relaxed by a learned potential and then loosely by DFT, which in a few left the potential's cell as it was.", "A label such as Br1 counts that element's sites, in the structure's order.", "Our list of phases has no other structure of this formula, so none was compared.", "Its gap is called direct or indirect in the zone of the magnetic cell, which is twice as large as the crystal's primitive cell and folds its bands.", "The gap in r²SCAN+rVV10 is typically 20 to 30% too narrow, by our tests.", "r²SCAN+rVV10 can choose the wrong magnetic order, or give one to a crystal that really has none."], "caution": "Some of these results are doubtful; see the notes after them.", "structure": {"cell": {"a": 3.846, "c": 7.946}, "sites": [["Gd", "1a", 0, 0, 0], ["Sb", "1b", 0.5, 0.5, 0.2985], ["O", "2c", 0.5, 0, 0.1556], ["Br", "1a", 0, 0, 0.5065], ["Br", "1b", 0.5, 0.5, 0.815]], "relaxed_in": "r²SCAN+rVV10", "before_relaxation": {"source": "a calculated one, made by putting other elements into a structure from the Materials Project or the Crystallography Open Database and relaxing it with the learned potential PET-OMat", "space_group": "P4mm", "cell": {"a": 3.867, "c": 8.951}, "sites": [["Gd", "1a", 0, 0, 0], ["Sb", "1b", 0.5, 0.5, 0.2682], ["O", "2c", 0.5, 0, 0.1363], ["Br", "1a", 0, 0, 0.4538], ["Br", "1b", 0.5, 0.5, 0.8206]]}}, "values": {"formation_energy_eV_per_atom": -2.166, "energy_above_hull_meV_per_atom": 24, "cohesive_energy_eV_per_atom": 4.79, "band_gap_eV": 1.94, "gap_is_direct": false, "least_direct_gap_eV": 2.62, "density_g_per_cm3": 6.65, "volume_Å3_per_atom": 19.59, "magnetic_order": "antiferromagnetic", "kind_of_order_is_decided_in_this_method": true, "net_moment_μB_per_formula_unit": 0.0, "formation_energy_with_spin_orbit_eV_per_atom": -2.157, "band_gap_with_spin_orbit_eV": 1.88, "dimensions_of_bonding": 2, "is_polar": true, "nearest_neighbours_Å": {"Sb–O": 2.23, "Gd–O": 2.29, "Gd–Br": 3.09, "Sb–Br": 3.18}, "neighbours": {"Gd": "4 O at 2.29 Å, 6 Br (4 at 3.09, 1 at 3.92 and 1 at 4.02 Å), 4 Sb at 3.61 Å and 4 Gd at 3.85 Å", "Sb": "4 O at 2.23 Å and 4 Br at 3.18 Å", "O": "2 Sb at 2.23 Å and 2 Gd at 2.29 Å", "Br1": "4 Sb at 3.18 Å and 2 Gd at 3.92 and 4.02 Å", "Br2": "4 Gd at 3.09 Å"}, "shortest_distances_of_other_pairs_Å": {"Sb–Sb": 3.85}, "lowest_mixture_of_other_formulas": [{"formula": "GdSb2O4Br", "space_group": "P2_1/c", "share_of_atoms": 0.444, "formation_energy_eV_per_atom": -2.185, "structure_is_by_analogy": true}, {"formula": "GdOBr", "space_group": "P4/nmm", "share_of_atoms": 0.333, "formation_energy_eV_per_atom": -3.216, "structure_is_from": "the Materials Project"}, {"formula": "SbBr3", "space_group": "Pnma", "share_of_atoms": 0.222, "formation_energy_eV_per_atom": -0.663, "structure_is_from": "the Materials Project"}], "energy_above_that_mixture_meV_per_atom": 24}, "notes_on_the_results": {"notes": ["The crystal's relaxation moved far from the starting structure.", "Through its 4 O and 6 Br, Gd shares faces with 4 Gd and 4 Sb, and corners with 6 Gd and 4 Sb. Through its 4 O and 4 Br, Sb shares faces with 4 Gd and 4 Sb, and corners with 4 Gd and 4 Sb.", "The strongest bonds, judged by their lengths, form layers, and the shortest contact between those is Br–Br at 3.66 Å.", "The formation energy is relative to ferromagnetic hcp Gd, rhombohedral Sb, O₂ molecules and solid Br₂."]}, "run_times": {"relaxation_and_ground_state": ["r²SCAN+rVV10 single point, 12 runs (spin-polarised): from 7 s (6 atoms, 64 k-points, light settings) to 22 s (12 atoms, 64 k-points, light settings) on 4 vCPUs (Intel Xeon), summing to 2.6 min.", "r²SCAN+rVV10 relaxation, 2 runs (6 atoms, 72 k-points, spin-polarised): 13 s (2 steps) and 26 s (8 steps) on 4 vCPUs (Intel Xeon).", "r²SCAN+rVV10 relaxation, 2 runs (spin-polarised): 8 s (12 atoms, 150 k-points, 2 steps) and 16 s (6 atoms, 300 k-points, 5 steps) on 16 vCPUs (Intel Xeon).", "r²SCAN+rVV10 single point with band energies, 6 runs (12 atoms, 150 k-points, spin-polarised): from 7 s (bands at 6 k-points) to 20 s (bands at 47 k-points) on 16 vCPUs (Intel Xeon), summing to 65 s.", "r²SCAN+rVV10 single point with band energies (12 atoms, 36 k-points, bands at 12 k-points, spin-polarised): 24 s on 4 vCPUs (Intel Xeon).", "r²SCAN+rVV10+SOC single point with band energies (12 atoms, 36 k-points, bands at 12 k-points): 34 s on 16 vCPUs (Intel Xeon).", "Together these used 48 vCPU-minutes."]}}